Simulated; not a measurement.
{"formula": "Ag8InAl2", "space_group": "P-1", "property": "electric field gradients and quadrupole couplings", "method": {"name": "r²SCAN", "program": "dft", "known_error": "In our tests on 74 crystals, 83 quadrupole couplings of various elements lay typically 10% from the measured ones, and within 25% four times in five, though small ones can be far off."}, "notes": ["The gradients are for atoms at rest. Vzz is the tensor's principal value of largest size. A coupling is the size of eQVzz/h, for the isotope's tabulated quadrupole moment Q (Stone, IAEA, INDC(NDS)-0833, 2021). A site's number counts its element's sites in the structure's order.", "Spin–orbit coupling is left out, which can move the gradients at and beside In. In our tests it moved some heavy elements' by next to nothing, and Bi's in Bi₂Se₃ by over half."], "caution": "Some of these results are doubtful; see the notes after them.", "structure": {"cell": {"a": 4.863, "b": 5.911, "c": 7.618, "alpha": 108.61, "beta": 105.13, "gamma": 96.34}, "sites": [["Ag", "2i", 0.1885, 0.9407, 0.374], ["Ag", "2i", 0.1983, 0.4511, 0.3564], ["Ag", "2i", 0.2766, 0.6264, 0.0166], ["Ag", "2i", 0.3632, 0.8624, 0.7439], ["In", "1a", 0, 0, 0], ["Al", "2i", 0.3101, 0.3461, 0.6817]], "relaxed_in": "r²SCAN", "starting_structure": "a calculated one from the Alexandria database"}, "values": {"sites": {"Ag1": {"Vzz_1e21_V_per_m2": 3.01, "asymmetry": 0.93}, "Ag2": {"Vzz_1e21_V_per_m2": 2.77, "asymmetry": 0.67}, "Ag3": {"Vzz_1e21_V_per_m2": -4.72, "asymmetry": 0.67}, "Ag4": {"Vzz_1e21_V_per_m2": -2.98, "asymmetry": 0.13}, "In": {"Vzz_1e21_V_per_m2": 19.6, "asymmetry": 0.49, "isotope": "115In", "quadrupole_coupling_size_MHz": 367, "highest_NQR_line_MHz": 59.9}, "Al": {"Vzz_1e21_V_per_m2": -1.0, "asymmetry": 0.27, "Vzz_axis": "at 35° to its shortest bond (to Ag)", "isotope": "27Al", "quadrupole_coupling_size_MHz": 3.55, "highest_NQR_line_MHz": 1.05}}}, "ground_state": {"method": "r²SCAN", "program": "dft", "energy_above_hull_meV_per_atom": 56, "magnetic_order": "none"}, "notes_on_the_results": {"notes": ["By Löwdin's projections, Al's p orbital along the axis of Vzz holds 0.94 electrons, and the two across it 0.92 each on average. These counts move charge from anions to cations, so they compare only between sites with like neighbours, and to about 0.03 electron. In our tests an imbalance of under 0.2 electron followed the gradient poorly.", "At Ag1, Ag2, Ag3, Ag4 and In, a coarser mesh of k-points may change the gradient by up to a quarter, or by 0.04 × 10²¹ V/m² where it is small.", "Where the asymmetry is near 1, Vzz's sign and axis say little."]}, "run_times": {"this_property": ["r²SCAN single point with electric field gradients, 2 runs (11 atoms): 19 s (480 k-points) and 46 s (1,040 k-points) on 16 vCPUs.", "r²SCAN single point (11 atoms, 480 k-points): 18 s on 16 vCPUs (AMD EPYC).", "Together these used 22 vCPU-minutes."]}}